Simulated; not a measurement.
{"formula": "Ge3Si", "space_group": "P-4m2", "property": "surface energy and band edges", "of": {"face": "(1 0 0)", "terminations": ["2 Ge, with GeSi at 1.98 Å beneath it as cut", "GeSi, with 2 Ge at 1.98 Å beneath it as cut"]}, "method": {"name": "r²SCAN on a slab, with HSE06 for the band edges that are marked so", "program": "dft", "known_error": "In our tests on ten faces, ionisation energies were on average 0.4 eV off in HSE06 and 0.8 in r²SCAN, and up to 1.1 and 1.7 too low (MgO), and seven faces' affinities 0.3 and 0.4 eV off on average, and up to 0.9 and 1.2; the surface energy is untested."}, "notes": ["The band edges given are the crystal's own.", "Broken Ge–Ge and Ge–Si bonds may be left dangling, and a face that rebonds can have a far lower energy and other band edges.", "The surface stress is rough: in our test on one face of a metal, it went from 0.8 to 1.9 N/m with the mesh and the thickness.", "The cut breaks 4.5 Ge–Ge (2.45 Å) and 4.5 Ge–Si (2.41 Å) bonds per nm², for the two new faces together.", "The slab's two sides differ, so its energy and stress are their means, and any pair of numbers is in the order of the terminations.", "The slab is bare and stoichiometric. A learned potential (PET-OMat) chose its cut and starting positions, from which r²SCAN relaxed it, with its middle held. A reconstruction may have been missed."], "caution": "Some of these results are doubtful; see the notes after them.", "structure": {"cell": {"a": 3.967, "c": 5.604}, "sites": [["Ge", "1a", 0, 0, 0], ["Ge", "2g", 0, 0.5, 0.2557], ["Si", "1c", 0.5, 0.5, 0.5]], "relaxed_in": "r²SCAN", "starting_structure": "an ordered model of a disordered alloy, made by putting other elements into a structure from the Materials Project or the Crystallography Open Database and relaxing it with the learned potential PET-OMat", "slab": {"atoms": 24, "thickness_A": 23.8, "surface_cell": {"a": 3.97, "b": 5.6, "gamma": 90.0}}}, "values": {"mean_surface_energy_J_per_m2": 1.32, "ionisation_energy_eV": [4.81, 4.94], "electron_affinity_eV": [4.25, 4.38], "ionisation_energy_hse06_eV": [4.89, 5.08], "electron_affinity_hse06_eV": [3.98, 4.16], "work_function_eV": [4.86, 4.99], "mean_tensile_surface_stress_averaged_over_directions_N_per_m": 0.4, "outer_atoms_move_out_from_slab_middle_A": [{"Ge": {"least": -0.49, "greatest": 0.26}}, {"Ge": 0.33, "Si": -0.47}]}, "ground_state": {"method": "r²SCAN", "program": "dft", "energy_above_hull_meV_per_atom": 8, "magnetic_order": "none"}, "notes_on_the_results": {"notes": ["The slab has no gap, because its faces have states of their own or charge passes between them. Moments or a larger reconstruction could open a gap and lower the energy.", "HSE06 was run on a mesh that is coarse for a slab with no gap, so its band edges are less sure.", "The remaining notes are on the crystal's structure and ground state.", "At its size, the gap in r²SCAN is typically 20 to 40% too narrow, by our tests, and can be under half the real one."]}, "run_times": {"this_property": ["The learned potential PET-OMat, first guess at the structure, which DFT may not use (4 atoms): 7 s on 4 vCPUs (Intel Xeon).", "The learned potential PET-OMat, screening and relaxations of candidate slabs, 3 runs (at most 128 atoms): from 49 s (1 face) to 2.4 min (12 faces) on 16 vCPUs, summing to 4.1 min.", "r²SCAN single point, 18 runs: from 8 s (8 atoms, 1,176 k-points) to 2.2 min (56 atoms, 56 k-points, cell with vacuum) on 16 vCPUs (AMD EPYC), summing to 15 min.", "r²SCAN single point, 10 runs: from 9 s (4 atoms, 360 k-points) to 40 s (8 atoms, 1,176 k-points) on 4 vCPUs, summing to 3.5 min.", "r²SCAN relaxation in a fixed cell, 12 runs (cell with vacuum): from 14 s (16 atoms, 24 k-points, 5 steps) to 2.1 min (56 atoms, 30 k-points, 7 steps) on 16 vCPUs (AMD EPYC), summing to 9.5 min.", "r²SCAN single point with band energies (32 atoms, 98 k-points, bands at 26 k-points, cell with vacuum): 83 s on 16 vCPUs (AMD EPYC).", "r²SCAN single point with band energies, 2 runs (4 atoms, bands at 1 k-point): 4 s (216 k-points) and 5 s (245 k-points) on 4 vCPUs (AMD EPYC).", "HSE06 single point with band energies (4 atoms, 245 k-points, bands at 4 k-points): 15 s on 16 vCPUs (AMD EPYC).", "HSE06 single point, 4 runs (cell with vacuum): from 2.8 min (16 atoms, 24 k-points) to 55 min (40 atoms, 12 k-points) on 16 vCPUs (AMD EPYC), summing to 71 min.", "Together these used 27 vCPU-hours.", "These runs were for 4 cuts of its faces together."]}}